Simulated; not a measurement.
{"formula": "Rb4CoSi2O7", "space_group": "P-1", "property": "magnetic ground state among collinear orders", "method": {"name": "r²SCAN+U (U = 2.3 eV on Co)", "program": "dft", "known_error": "On oxides and halides with a U in our tests, it told rightly whether a magnet has a net moment or is an antiferromagnet in 158 of 184, missed measured ordered moments by 0.3 μB on average, and gave an order to 10 of 11 that really have none. Its competing phases and elements may have used any of our builds. Put on one zero, their energies agreed within 0.13 meV per atom in nine of ten, but about one magnetic run in fifty ended in another state."}, "notes": ["The moments are spins alone, and a site's is that within a sphere whose radius is about 0.4 of its atom's shortest bond.", "A label such as O2 counts that element's sites, in the structure's order.", "In our tests on oxides, the gap in r²SCAN with a U missed measured ones by 0.5 eV on average, and was about as often too wide as too narrow."], "caution": "Some of these results are doubtful; see the notes after them.", "values": {"magnetic_order": "ferromagnetic", "kind_of_order_is_decided_in_this_method": false, "net_moment_μB_per_formula_unit": 3.0, "magnetisation_T": 0.13, "site_moments_μB": {"Co": 2.54, "O2": 0.06, "O4": 0.06}, "list_of_orders": [{"order": "spins opposed in none of the Co–Co pairs at 6.34 Å, none at 7.07 Å and all at 7.14 Å", "energy_meV_per_magnetic_atom": -0.2}, {"order": "spins opposed in none of the Co–Co pairs at 6.34 Å, all at 7.07 Å and none at 7.14 Å", "energy_meV_per_magnetic_atom": -0.2}, {"order": "spins opposed in all of the Co–Co pairs at 6.34 Å, all at 7.07 Å and none at 7.14 Å", "energy_meV_per_magnetic_atom": -0.2}, {"order": "spins opposed in all of the Co–Co pairs at 6.34 Å, none at 7.07 Å and all at 7.14 Å", "energy_meV_per_magnetic_atom": -0.1}, {"order": "parallel spins", "energy_meV_per_magnetic_atom": 0}]}, "structure": {"cell": {"a": 6.336, "b": 7.066, "c": 7.141, "alpha": 113.85, "beta": 100.72, "gamma": 107.23}, "sites": [["Rb", "2i", 0.1824, 0.4273, 0.7806], ["Rb", "2i", 0.4238, 0.9543, 0.7179], ["Co", "1a", 0, 0, 0], ["Si", "2i", 0.2847, 0.4222, 0.2766], ["O", "1h", 0.5, 0.5, 0.5], ["O", "2i", 0.032, 0.2643, 0.2733], ["O", "2i", 0.2933, 0.6433, 0.2613], ["O", "2i", 0.3171, 0.232, 0.0673]], "relaxed_in": "r²SCAN+U (U = 2.3 eV on Co)", "starting_structure": "a calculated one from the Open Quantum Materials Database"}, "ground_state": {"method": "r²SCAN+U", "program": "dft", "energy_above_hull_meV_per_atom": 26}, "notes_on_the_results": {"notes": ["By their coarse meshes of k-points, the list's energies can be several meV off.", "The lowest orders that were compared lie within 1 meV per magnetic atom of each other, so in this method the crystal would order only below about 10 K, if at all, unless other pairs of spins couple more strongly.", "The magnetic order is undecided, since the lowest states are too close to rank with confidence. One of them has opposed spins and no net moment, and the values are for another.", "No state is clearly lower than this one, of those found from nine collinear starts. The list's distances and energies, per Co, are from rougher runs with fewer k-points, on the structure relaxed from parallel spins. With the full k-points, and relaxed only where that promised a gain, the best other state lies 0.2 meV per Co lower. That is so slight that parallel spins are shown by convention. The gap depends on the order: in r²SCAN+U and on the same k-points, another state, with opposed spins and no net moment, has a gap that is 0.08 eV wider. The list leaves out further states, from −0.1 up.", "The electrons with a U may settle in several states, and this is the lowest that a search found in this cell."]}}